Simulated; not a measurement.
{"formula": "La2Rh5ZnB2", "space_group": "P4/mbm", "property": "relaxed structure and formation energy", "method": {"name": "r²SCAN", "program": "dft", "known_error": "On alloys and other crystals with few anions or none in our tests, it missed measured formation enthalpies by 0.05 eV per atom and volumes by 1.5% on average. Its competing phases and elements may have used any of our builds. Put on one zero, their energies agreed within 0.13 meV per atom in nine of ten, but about one magnetic run in fifty ended in another state."}, "notes": ["A learned potential took the relaxation's first steps, and DFT finished it. No distortion of lower symmetry was looked for, except any that an order of spins or orbitals brings, so the crystal may be unstable against one.", "The hull is built from a list of measured and predicted phases of these elements, in the same method. Most of those were relaxed by a learned potential and then loosely by DFT, which in a few left the potential's cell as it was.", "In our tests the cohesive energies of 22 transition metals missed by 0.4 eV per atom on average, and a compound carries its elements' errors in proportion.", "The states at the Fermi level are averaged over about 0.1 eV.", "A label such as Rh1 counts that element's sites, in the structure's order.", "Our list of phases has no other structure of this formula, so none was compared."], "values": {"formation_energy_eV_per_atom": -0.633, "energy_above_hull_meV_per_atom": 96, "cohesive_energy_eV_per_atom": 5.52, "band_gap_eV": 0.0, "states_at_fermi_level_per_eV_per_atom": 0.33, "unenhanced_sommerfeld_coefficient_mJ_per_K2_per_mol_of_atoms": 0.77, "density_g_per_cm3": 9.61, "volume_Å3_per_atom": 15.2, "magnetic_order": "none", "dimensions_of_bonding": 3, "is_polar": false, "nearest_neighbours_Å": {"Rh–B": 2.25, "La–B": 2.77, "Rh–Zn": 2.8}, "neighbours": {"La": "3 B (1 at 2.77 and 2 at 2.95 Å), 10 Rh (2 at 2.92, 4 at 2.98 and 4 at 3.04 Å) and 2 La at 3.22 Å", "Rh1": "4 B at 2.31 Å, 4 Rh at 2.75 Å and 4 La at 2.92 Å", "Rh2": "2 B at 2.25 Å (91° apart), 2 Rh at 2.75 and 2.82 Å, 2 Zn at 2.80 Å and 4 La (2 at 2.98 and 2 at 3.04 Å)", "Zn": "8 Rh at 2.80 Å and 2 Zn at 3.22 Å", "B": "6 Rh (4 at 2.25 and 2 at 2.31 Å) and 3 La (1 at 2.77 and 2 at 2.95 Å) [BRh₆La₃ tricapped trigonal prism]"}, "shortest_distances_of_other_pairs_Å": {"La–Zn": 3.58}, "lowest_mixture_of_other_formulas": [{"formula": "LaRh3B", "space_group": "Pm-3m", "share_of_atoms": 0.429, "formation_energy_eV_per_atom": -0.733, "structure_is_from": "the Materials Project"}, {"formula": "La2Rh5B4", "space_group": "Fmmm", "share_of_atoms": 0.314, "formation_energy_eV_per_atom": -0.762, "structure_is_from": "the Materials Project"}, {"formula": "LaRh2Zn3", "space_group": "P6/mmm", "share_of_atoms": 0.171, "formation_energy_eV_per_atom": -0.65, "structure_is_from": "our own calculations"}, {"formula": "La2Rh3Zn", "space_group": "R-3m", "share_of_atoms": 0.086, "formation_energy_eV_per_atom": -0.743, "structure_is_by_analogy": true}], "energy_above_that_mixture_meV_per_atom": 96}, "structure": {"cell": {"a": 9.722, "c": 3.216}, "sites": [["La", "4g", 0.1775, 0.6775, 0], ["Rh", "2c", 0, 0.5, 0.5], ["Rh", "8j", 0.0693, 0.2254, 0.5], ["Zn", "2a", 0, 0, 0], ["B", "4g", 0.3792, 0.8792, 0]], "relaxed_in": "r²SCAN", "before_relaxation": {"source": "a calculated one from the Alexandria database", "space_group": "P4/mbm", "cell": {"a": 9.755, "c": 3.251}, "sites": [["La", "4g", 0.177, 0.677, 0], ["Rh", "2c", 0, 0.5, 0.5], ["Rh", "8j", 0.0696, 0.2245, 0.5], ["Zn", "2a", 0, 0, 0], ["B", "4g", 0.3787, 0.8787, 0]]}}, "notes_on_the_results": {"notes": ["The formation energy is relative to double hcp La, fcc Rh, hcp Zn and α-rhombohedral B.", "No lower state came from starting with parallel spins."]}, "run_times": {"relaxation_and_ground_state": ["The learned potential PET-MAD, first guess at the structure, which DFT may not use (20 atoms): 10 s on 4 vCPUs (AMD EPYC).", "r²SCAN single point, 4 runs (20 atoms): from 24 s (108 k-points, light settings) to 50 s (108 k-points, spin-polarised, light settings) on 4 vCPUs (Intel Xeon), summing to 2.5 min.", "r²SCAN single point (20 atoms, 288 k-points): 16 s on 16 vCPUs (Intel Xeon).", "r²SCAN relaxation (20 atoms, 126 k-points, 6 steps): 13 s on 16 vCPUs (Intel Xeon).", "r²SCAN single point with band energies (20 atoms, 144 k-points, bands at 102 k-points): 27 s on 16 vCPUs (Intel Xeon).", "Together these used 26 vCPU-minutes."]}}